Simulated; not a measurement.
{"formula": "FeAsSe", "space_group": "P2_1", "property": "Bader charges", "method": {"name": "r²SCAN, with Bader's analysis of the density", "program": "our DFT code", "known_error": "In our tests on over 100 crystals, our DFT code's and VASP's mean charges of an element differed by 0.01 e in the median, and by about 0.3 e at most, in perchlorates, where our DFT code's match a calculation with all the electrons."}, "notes": ["A Bader charge is not an oxidation state: in a salt it's usually smaller, and in an alloy it also counts how the atoms share the space.", "Our own script averages the atoms' charges, and gives any maximum of the density on a bond between two like atoms of a non-metal or metalloid to those atoms."], "values": {"mean_charges_e": {"Fe": 0.44, "As": -0.04, "Se": -0.4}, "mean_basin_volumes_Å3": {"Fe": 10.5, "As": 17.7, "Se": 19.1}}, "structure": {"cell": {"a": 5.914, "b": 5.842, "c": 5.967, "beta": 113.57}, "sites": [["Fe", "2a", 0.2234, 0, 0.4619], ["Fe", "2a", 0.2267, 0.4971, 0.9604], ["As", "2a", 0.1516, 0.1418, 0.0797], ["As", "2a", 0.3518, 0.6364, 0.3767], ["Se", "2a", 0.157, 0.3691, 0.5752], ["Se", "2a", 0.3497, 0.874, 0.8803]], "relaxed_in": "r²SCAN", "starting_structure": "a calculated one from the Open Quantum Materials Database"}, "ground_state": {"method": "r²SCAN", "program": "our DFT code", "energy_above_hull_meV_per_atom": 62, "magnetic_order": "none"}, "notes_on_the_results": {"notes": ["The remaining notes are on the crystal's structure and ground state.", "At its size, the gap in r²SCAN is typically 20 to 40% too narrow, by our tests, and can be under half the real one."]}, "run_times": {"this_property": ["Our DFT code, r²SCAN single point with Bader charges (12 atoms, 192 k-points): 88 s on 4 vCPUs (AMD EPYC)."]}}